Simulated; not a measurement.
{"formula": "SrAu2InAl", "space_group": "I-4m2", "property": "Bader charges", "method": {"name": "r²SCAN, with Bader's analysis of the density", "program": "our DFT code", "known_error": "In our tests on over 100 crystals, our DFT code's and VASP's mean charges of an element differed by 0.01 e in the median, and by about 0.3 e at most, in perchlorates, where our DFT code's match a calculation with all the electrons."}, "notes": ["A Bader charge is not an oxidation state: in a salt it's usually smaller, and in an alloy it also counts how the atoms share the space.", "Our own script averages the atoms' charges, and gives any maximum of the density on a bond between two like atoms of a non-metal or metalloid to those atoms.", "Electrons between the atoms, as in an electride, count as an atom's unless the density has a maximum there.", "The values leave out spin–orbit coupling."], "values": {"mean_charges_e": {"Sr": 1.45, "Au": -1.56, "In": 0.4, "Al": 1.28}, "mean_basin_volumes_Å3": {"Sr": 19.6, "Au": 31.4, "In": 21.0, "Al": 12.8}}, "structure": {"cell": {"a": 4.435, "c": 11.804}, "sites": [["Sr", "2a", 0, 0, 0], ["Au", "4e", 0, 0, 0.3819], ["In", "2c", 0, 0.5, 0.25], ["Al", "2d", 0, 0.5, 0.75]], "relaxed_in": "r²SCAN", "starting_structure": "a calculated one from the Alexandria database"}, "ground_state": {"method": "r²SCAN", "program": "our DFT code", "energy_above_hull_meV_per_atom": 63, "magnetic_order": "none"}, "notes_on_the_results": {"notes": ["The remaining notes are on the crystal's structure and ground state.", "The crystal lies 63 meV per atom above another structure of this formula, one from OQMD in space group P4/nmm."]}, "run_times": {"this_property": ["Our DFT code, r²SCAN single point with Bader charges (5 atoms, 864 k-points): 35 s on 4 vCPUs (Intel Xeon)."]}}